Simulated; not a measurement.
{"formula": "Mg3RuPd2Sn3", "space_group": "P-62m", "property": "relaxed structure and formation energy", "method": {"name": "r²SCAN", "program": "dft", "known_error": "On alloys and other crystals with few anions or none in our tests, it missed measured formation enthalpies by 0.05 eV per atom and volumes by 1.5% on average. Its competing phases and elements may have used one too. Put on one zero, their energies agreed within 0.13 meV per atom in nine of ten, but about one magnetic run in fifty ended in another state."}, "notes": ["A learned potential took the relaxation's first steps, and DFT finished it. No distortion of lower symmetry was looked for, except any that an order of spins or orbitals brings, so the crystal may be unstable against one.", "The values with spin–orbit coupling rest on a further run, with no atom moved. All the others leave it out.", "The hull is built from a list of measured and predicted phases of these elements, in the same method. Most of those were relaxed by a learned potential and then loosely by DFT, which in a few left the potential's cell as it was.", "In our tests the cohesive energies of 22 transition metals missed by 0.4 eV per atom on average, and a compound carries its elements' errors in proportion.", "The states at the Fermi level are averaged over about 0.1 eV.", "Our list of phases has no other structure of this formula, so none was compared.", "r²SCAN puts grey tin, the reference for Sn, about 0.1 eV per atom too far below white tin, the metal (against the real difference in Mehl et al., arXiv:2010.07168). So a metal's formation energy can be about 0.1 eV too high for each Sn atom, as our fit to measured intermetallics also finds, with a wide scatter. That changes its energy above the hull only where elemental Sn is a competing phase.", "This is the lowest state found from six collinear starts."], "structure": {"cell": {"a": 7.566, "c": 3.369}, "sites": [["Mg", "3f", 0.3845, 0, 0], ["Ru", "1a", 0, 0, 0], ["Pd", "2d", "1/3", "2/3", 0.5], ["Sn", "3g", 0.7203, 0, 0.5]], "relaxed_in": "r²SCAN", "before_relaxation": {"source": "a calculated one from the Alexandria database", "space_group": "P-62m", "cell": {"a": 7.599, "c": 3.422}, "sites": [["Mg", "3f", 0.3849, 0, 0], ["Ru", "1a", 0, 0, 0], ["Pd", "2d", "1/3", "2/3", 0.5], ["Sn", "3g", 0.7216, 0, 0.5]]}}, "values": {"formation_energy_eV_per_atom": -0.431, "energy_above_hull_meV_per_atom": 8, "cohesive_energy_eV_per_atom": 3.7, "band_gap_eV": 0.0, "states_at_fermi_level_per_eV_per_atom": 0.38, "unenhanced_sommerfeld_coefficient_mJ_per_K2_per_mol_of_atoms": 0.91, "density_g_per_cm3": 7.39, "volume_Å3_per_atom": 18.56, "magnetic_order": "none", "formation_energy_with_spin_orbit_eV_per_atom": -0.428, "band_gap_with_spin_orbit_eV": 0.0, "states_at_fermi_level_with_spin_orbit_per_eV_per_atom": 0.39, "dimensions_of_bonding": 3, "is_polar": false, "nearest_neighbours_Å": {"Ru–Sn": 2.71, "Pd–Sn": 2.75, "Mg–Pd": 2.89}, "neighbours": {"Mg": "4 Pd at 2.89 Å, 1 Ru at 2.91 Å, 6 Sn (2 at 3.05 and 4 at 3.10 Å) and 2 Mg at 3.37 Å", "Ru": "6 Sn at 2.71 Å and 3 Mg at 2.91 Å", "Pd": "3 Sn at 2.75 Å, 6 Mg at 2.89 Å and 2 Pd at 3.37 Å", "Sn": "2 Ru at 2.71 Å, 2 Pd at 2.75 Å, 6 Mg (2 at 3.05 and 4 at 3.10 Å) and 2 Sn at 3.37 Å"}, "shortest_distances_of_other_pairs_Å": {"Ru–Ru": 3.37}, "lowest_mixture_of_other_formulas": [{"formula": "Mg2Pd3Sn2", "space_group": "R3m", "share_of_atoms": 0.518, "formation_energy_eV_per_atom": -0.64, "structure_is_from": "OQMD"}, {"formula": "MgRuSn", "space_group": "P4/nmm", "share_of_atoms": 0.273, "formation_energy_eV_per_atom": -0.215, "structure_is_from": "OQMD"}, {"formula": "Mg2Sn", "space_group": "Fm-3m", "share_of_atoms": 0.141, "formation_energy_eV_per_atom": -0.26, "structure_is_from": "the Materials Project"}, {"formula": "Ru3Sn7", "space_group": "Im-3m", "share_of_atoms": 0.067, "formation_energy_eV_per_atom": -0.166, "structure_is_from": "the Materials Project"}], "energy_above_that_mixture_meV_per_atom": 8}, "notes_on_the_results": {"notes": ["The formation energy is relative to hcp Mg, hcp Ru, fcc Pd (ferromagnetic in r²SCAN, unlike the real metal; the moments lower that metal by about 10 meV per Pd atom) and grey Sn.", "The relaxed crystal is itself among the listed phases, one from Alexandria."]}, "run_times": {"relaxation_and_ground_state": ["The learned potential PET-MAD, first guess at the structure, which DFT may not use (9 atoms): 16 s on 4 vCPUs (AMD EPYC).", "r²SCAN single point, 10 runs (9 atoms): from 12 s (300 k-points, light settings) to 31 s (720 k-points) on 4 vCPUs (AMD EPYC), summing to 3.7 min.", "r²SCAN single point, 5 runs (18 atoms, spin-polarised): from 23 s (150 k-points, light settings) to 98 s (360 k-points) on 16 vCPUs (AMD EPYC), summing to 4.9 min.", "r²SCAN relaxation, 5 runs (5 steps): from 15 s (9 atoms, 735 k-points) to 65 s (18 atoms, 360 k-points) on 16 vCPUs (AMD EPYC), summing to 2.2 min.", "r²SCAN single point with band energies (9 atoms, 324 k-points, bands at 140 k-points): 16 s on 16 vCPUs (AMD EPYC).", "r²SCAN single point with density of states (9 atoms, 144 k-points, 1,152-point k-mesh for the density of states): 23 s on 4 vCPUs (AMD EPYC).", "r²SCAN+SOC single point with density of states (9 atoms, 144 k-points, 1,152-point k-mesh for the density of states): 30 s on 16 vCPUs (AMD EPYC).", "Together these used 2.4 vCPU-hours."]}}